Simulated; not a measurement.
{"formula": "KAl(SeO4)2", "space_group": "P-3", "property": "effective masses", "method": {"name": "r²SCAN without spin–orbit coupling or phonons, as the bare bands' conductivity masses, averaged over each edge's carriers at 300 K", "program": "The DFT code and BoltzTraP2 26.3.1", "known_error": "We have no test on bands as narrow as its holes', whose masses depend strongly on the functional, and whose real carriers often hop as small polarons, while in our tests the electrons' masses of 12 semiconductors were 8% off HSE06's."}, "notes": ["A carrier's mass is the harmonic mean over directions.", "The distance to the next band is the least at one k-point, among the states within 0.1 eV of the edge.", "The remaining notes are on the crystal's structure and ground state.", "The gap in r²SCAN is typically 20 to 30% too narrow, by our tests."], "values": {"electron_mass_mₑ": 0.64, "electron_masses_by_direction_mₑ": {"in the ab plane": 0.6, "along c": 0.75}, "electron_density_of_states_mass_mₑ": 0.63, "effective_density_of_conduction_states_at_300_K_per_cm3": 1.3e+19, "conduction_bottom_at": "Γ", "distance_to_the_next_conduction_band_eV": 0.94, "hole_mass_mₑ": 3.7, "hole_masses_by_direction_mₑ": {"in the ab plane": 4.1, "along c": 3.1}, "hole_density_of_states_mass_mₑ": 6.1, "effective_density_of_valence_states_at_300_K_per_cm3": 3.8e+20, "valence_top_at": "A", "distance_to_the_next_valence_band_eV": 0.0}, "structure": {"cell": {"a": 4.891, "c": 8.192}, "sites": [["K", "1a", 0, 0, 0], ["Al", "1b", 0, 0, 0.5], ["Se", "2d", "1/3", "2/3", 0.2973], ["O", "2d", "1/3", "2/3", 0.1002], ["O", "6g", 0.0381, 0.3271, 0.3621]], "relaxed_in": "r²SCAN", "starting_structure": "a calculated one, made by putting other elements into a structure from the Materials Project or the Crystallography Open Database and relaxing it with the learned potential PET-OMat"}, "ground_state": {"method": "r²SCAN", "program": "dft", "energy_above_hull_meV_per_atom": 0, "magnetic_order": "none"}, "notes_on_the_results": {"notes": ["Two bands meet at the valence top, to within 5 meV."]}, "run_times": {"this_property": ["r²SCAN single point with band energies (12 atoms, 75 k-points, bands at 68 k-points): 12 s on 4 vCPUs (Intel Xeon).", "r²SCAN single point with band energies, 4 runs (12 atoms, 75 k-points): from 8 s (bands at 110 k-points) to 14 s (bands at 320 k-points) on 16 vCPUs (Intel Xeon), summing to 40 s.", "BoltzTraP2, band interpolation and Boltzmann transport (12 atoms, 5 bands, 433 irreducible k-points): 6 s on 4 vCPUs (AMD EPYC).", "Together these used 12 vCPU-minutes."]}}